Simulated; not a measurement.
{"formula": "MgHgSn2P4", "space_group": "I-4", "property": "Pockels effect", "method": {"name": "r²SCAN perturbation theory for χ⁽²⁾, the Raman tensors and the Born charges, and r²SCAN+rVV10 finite displacements for the vibrations at Γ, in a clamped cell at 0 K and at low optical frequency", "program": "The DFT code, with our own scripts for combining those by Veithen, Gonze and Ghosez's formula", "known_error": "In our tests on three crystals whose gaps in r²SCAN are under 1.5 eV, CdSe's r was 0.9 times the measured one, GaAs's 1.4 times, and CuCl's had the wrong sign."}, "notes": ["r is in Voigt's notation, with x, y and z along a, b and c. Symmetry gives the entries that aren't listed, and all change sign in the inverted crystal.", "Each largest value is over all polarisations of the light and directions of the field. The field's sense, which isn't given, is the one that makes r positive, and its parts' signs follow that.", "A field E changes the refractive index n by −n³rE/2.", "The tests that give the known error had no compound of Hg.", "The values leave out spin–orbit coupling.", "The remaining notes are on the crystal's structure and ground state.", "Without spin–orbit coupling, a narrow gap in r²SCAN+rVV10 of a compound of Sb, Te, Hg or Tl can be too wide as well as too narrow."], "values": {"largest_r_pm_per_V": 4.29, "largest_n3r_pm_per_V": 146, "largest_n3r_over_the_permittivity_along_the_field_pm_per_V": 10.6, "of_the_largest_r": {"light_polarised": "at θ = 56° from z and φ = −45° from x", "field": "at θ = 52° from z and φ = −45° from x", "electrons_part_pm_per_V": 4.55, "ions_part_pm_per_V": -0.25, "clamped_permittivity_along_the_field": 13.8, "vibrations_that_give_most": [{"frequency_cm-1": 335, "part_pm_per_V": -0.25, "kinetic_energy": "84% on P and 15% on Sn"}, {"frequency_cm-1": 51, "part_pm_per_V": 0.19, "kinetic_energy": "50% on Hg, 27% on Sn and 16% on P"}, {"frequency_cm-1": 288, "part_pm_per_V": -0.15, "kinetic_energy": "74% on P and 17% on Sn"}]}, "of_the_largest_n3r_over_the_permittivity": {"light_polarised": "at θ = 56° from z and φ = 45° from x", "field": "at θ = 50° from z and φ = 45° from x", "refractive_index": 3.238, "r_pm_per_V": 4.29, "electrons_part_pm_per_V": 4.54, "ions_part_pm_per_V": -0.25, "clamped_permittivity_along_the_field": 13.8, "vibrations_that_give_most": [{"frequency_cm-1": 335, "part_pm_per_V": -0.24, "kinetic_energy": "84% on P and 15% on Sn"}, {"frequency_cm-1": 51, "part_pm_per_V": 0.18, "kinetic_energy": "50% on Hg, 27% on Sn and 16% on P"}]}, "r_pm_per_V": {"r63": -3.83, "r41": -3.66, "r51": -0.02, "r13": 0.01}, "electrons_parts_pm_per_V": {"r63": -3.94, "r41": -3.94, "r51": 0.03, "r13": 0.03}, "ions_parts_pm_per_V": {"r63": 0.11, "r41": 0.28, "r51": -0.05, "r13": -0.01}, "refractive_indices_for_light_polarised": {"across c": 3.237, "along c": 3.239}}, "structure": {"cell": {"a": 5.889, "c": 11.505}, "sites": [["Mg", "2a", 0, 0, 0], ["Hg", "2c", 0, 0.5, 0.25], ["Sn", "2b", 0, 0, 0.5], ["Sn", "2d", 0, 0.5, 0.75], ["P", "8g", 0.2457, 0.2527, 0.6237]], "relaxed_in": "r²SCAN+rVV10", "starting_structure": "a calculated one from the Open Quantum Materials Database"}, "ground_state": {"method": "r²SCAN+rVV10", "program": "dft", "energy_above_hull_meV_per_atom": 43, "magnetic_order": "none"}, "notes_on_the_results": {"notes": ["The electrons' response keeps r²SCAN's own gap, which is about 1.0 eV on its k-mesh, though a mesh can miss the band edges. The cell is clamped, as above its acoustic resonances, so the part that a piezoelectric strain adds is left out.", "The product n³r is largest for about the same light and field as r."]}, "run_times": {"this_property": ["r²SCAN DFPT Raman tensors and χ⁽²⁾ with their ground state (8 atoms, 4×4×4 k-mesh, 11×11×11 k-mesh for the density and further k-points of its own for the field's response): 8.7 min on 16 vCPUs (AMD EPYC).", "r²SCAN+rVV10 finite-difference Γ-point phonons with their ground state (8 atoms, 128 k-points): 4.2 min on 16 vCPUs (Intel Xeon).", "r²SCAN DFPT permittivity and Born charges with their ground state (8 atoms, 128 k-points, 9×9×9 k-mesh for the density and further k-points of its own for the field's response): 1.8 min on 16 vCPUs (Intel Xeon).", "Together these used 3.9 vCPU-hours."]}}